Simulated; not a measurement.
{"formula": "ZnS", "space_group": "F-43m", "property": "a dopant's or impurity's charge states, levels and formation energy", "of": {"defect": "Ir on Zn's site"}, "series": ["Guests on Zn's site in ZnS (F-43m)", "Ir on Zn's site in different crystals"], "results": {"r²SCAN": {"method": {"name": "r²SCAN supercell at one k-point, searched from several starting structures in PBEsol, corrected for its size, and set against HSE06's band edges, with the energies of the states that are stable or nearly so from a larger supercell of 128 atoms", "program": "VASP 6.6.1 for the supercells and the alignment of the band edges, and our DFT code for the host's permittivities, gap in HSE06 and competing phases, with our own scripts for the search, the relaxations and the size correction", "known_error": "As it's run here, against 33 measured levels of 4d and 5d metals on a site (21 in Si or Ge), this method was 0.18 eV off on average, or 14% of the gap (35% at worst), and mostly too high, where guessing mid-gap is 26% off. Any that it didn't find in the gap (5) count as at its edge. That passed our mark. The tests of the method as it's run here weren't blind: the calculation, and our rules for which values count, were refined after results on those cases had been seen, though nothing was fitted to them. Formation energies were checked only for 8 interstitial 3d metals in Si, and were 0.43 eV (16%) from measured ones on average, and mostly too low.", "formation_energies": "They are VASP's, all raised by 0.01 eV, which is our DFT code's difference from it on single points at a charge of 0, each with its own elements. That is because VASP's PAW files here are lighter."}, "values": {"host_band_gap_in_HSE06_eV": 3.38, "stable_charges": [2, 1, 0, -1, -2], "transition_levels": [{"charges": "+2/+1", "above_valence_band_eV": 0.49, "below_conduction_band_eV": 2.89}, {"charges": "+1/0", "above_valence_band_eV": 1.07, "below_conduction_band_eV": 2.3}, {"charges": "0/-1", "above_valence_band_eV": 2.56, "below_conduction_band_eV": 0.82}, {"charges": "-1/-2", "above_valence_band_eV": 3.3, "below_conduction_band_eV": 0.07}], "formation_energy_with_fermi_level_at_valence_band_top_eV": {"+3": 1.02, "+2": 0.95, "+1": 1.44, "0": 2.51, "-1": 5.07, "-2": 8.37, "-3": 12.1}, "formation_energy_with_fermi_level_in_mid_gap_eV": 2.51, "growth_for_these_energies": {"favours_the_defect": "most", "chemical_potentials_from_elements_at_0_K_eV": {"Ir": 0.0, "Zn": -1.12}, "in_equilibrium_with": ["elemental Ir", "solid Ir₂S₃ from the Materials Project"]}, "unpaired_electrons": {"+2": 1, "+1": null, "0": 3, "-1": 2, "-2": 1}}, "bader_charges": {"method": "Bader's partition of r²SCAN's density in our DFT code, on VASP's structures and spins, in units of e. They are usually much smaller than formal charges.", "by_the_cell's_charge": {"+2": {"guest": 0.62, "atom_that_it_replaces": 0.97, "nearest_neighbours": [{"element": "S", "count": 4, "mean_charge": -0.66, "in_the_perfect_crystal": -0.97}]}, "+1": {"guest": 0.55, "atom_that_it_replaces": 0.97, "nearest_neighbours": [{"element": "S", "count": 4, "mean_charge": -0.75, "in_the_perfect_crystal": -0.97}]}, "0": {"guest": 0.46, "atom_that_it_replaces": 0.97, "nearest_neighbours": [{"element": "S", "count": 4, "mean_charge": -0.84, "in_the_perfect_crystal": -0.97}]}, "−1": {"guest": 0.2, "atom_that_it_replaces": 0.97, "nearest_neighbours": [{"element": "S", "count": 4, "mean_charge": -0.88, "in_the_perfect_crystal": -0.97}]}, "−2": {"guest": -0.04, "atom_that_it_replaces": 0.97, "nearest_neighbours": [{"element": "Zn", "count": 1, "mean_charge": 0.81, "in_the_perfect_crystal": 0.97}, {"element": "S", "count": 4, "mean_charge": -0.9, "in_the_perfect_crystal": -0.97}]}}}, "second_code": {"method": "Our DFT code repeated the stable states in r²SCAN as single points on VASP's structures and spins, with its own PAW files and its own energies of the elements. It then searched each for a lower electronic state, with the spin free and the atoms held. The structures, the band edges, any change in a larger supercell and any hydrogen-like estimate are taken from the first calculation, so those aren't checked.", "levels_above_valence_band": {"(+2/+1)": {"VASP_eV": 0.49, "dft_eV": 0.5, "difference_as_percent_of_the_gap": 0.3}, "(+1/0)": {"VASP_eV": 1.07, "dft_eV": 1.08, "difference_as_percent_of_the_gap": 0.3}, "(0/−1)": {"VASP_eV": 2.56, "dft_eV": 2.56, "difference_as_percent_of_the_gap": 0.2}, "(−1/−2)": {"VASP_eV": 3.3, "dft_eV": 3.3, "difference_as_percent_of_the_gap": -0.1}}, "formation_energy_from_the_elements_in_mid_gap": {"VASP_eV": 3.62, "dft_eV": 3.64, "difference_as_percent": 0.3}, "search_by_charge": {"+2": "It found no state more than 0.05 eV lower.", "+1": "It found no state more than 0.05 eV lower.", "0": "It found no state more than 0.05 eV lower.", "−1": "It found no state more than 0.05 eV lower.", "−2": "It found no state more than 0.05 eV lower."}}}, "HSE06": {"method": {"name": "HSE06 supercell at one k-point, with the atoms relaxed from where r²SCAN left them after a search in PBEsol, and corrected for its size, with r²SCAN's changes of energy in a larger supercell of 128 atoms", "program": "Our DFT code, after the semilocal runs in VASP 6.6.1, with our own scripts for the search, the relaxations and the size correction", "known_error": "As it's run here, against 33 measured levels of 4d and 5d metals on a site (21 in Si or Ge), this method was 0.12 eV off on average, or 10% of the gap (32% at worst), and mostly too high, where guessing mid-gap is 26% off. Any that it didn't find in the gap (6) count as at its edge. That passed our mark. The tests of the method as it's run here weren't blind: the calculation, and our rules for which values count, were refined after results on those cases had been seen, though nothing was fitted to them."}, "values": {"host_band_gap_eV": 3.38, "stable_charges": [2, 1, 0, -1], "transition_levels": [{"charges": "+2/+1", "above_valence_band_eV": 0.32, "below_conduction_band_eV": 3.05}, {"charges": "+1/0", "above_valence_band_eV": 0.94, "below_conduction_band_eV": 2.44}, {"charges": "0/-1", "above_valence_band_eV": 2.57, "below_conduction_band_eV": 0.8}], "capture_of_a_carrier": {"charge_before": 1, "captures": "electron", "zero_phonon_line_eV": 2.44, "relaxation_energy_eV": 0.38, "mean_phonon_energy_meV": 38, "huang_rhys_factor": 9.9, "classical_barrier_to_nonradiative_capture_eV": 2.8, "emission_peak_if_radiative_eV": 2.06, "emission_width_at_300_K_eV": 0.36}}}, "DD-RSH-CAM": {"method": {"name": "DD-RSH-CAM supercell at one k-point, with the atoms relaxed from where r²SCAN left them after a search in PBEsol, and corrected for its size, with r²SCAN's changes of energy in a larger supercell of 128 atoms", "program": "Our DFT code, after the semilocal runs in VASP 6.6.1, with our own scripts for the search, the relaxations and the size correction", "known_error": "As it's run here, against 31 measured levels of 4d and 5d metals on a site (21 in Si or Ge), this method was 0.17 eV off on average, or 13% of the gap (32% at worst), and mostly too high, where guessing mid-gap is 25% off. Any that it didn't find in the gap (6) count as at its edge. That passed our mark. It gave no value for 2 more. The tests of the method as it's run here weren't blind: the calculation, and our rules for which values count, were refined after results on those cases had been seen, though nothing was fitted to them."}, "values": {"host_band_gap_eV": 4.09, "stable_charges": [2, 1, 0, -1, -2], "transition_levels": [{"charges": "+2/+1", "above_valence_band_eV": 0.58, "below_conduction_band_eV": 3.51}, {"charges": "+1/0", "above_valence_band_eV": 1.18, "below_conduction_band_eV": 2.92}, {"charges": "0/-1", "above_valence_band_eV": 3.09, "below_conduction_band_eV": 1.01}, {"charges": "-1/-2", "above_valence_band_eV": 4.07, "below_conduction_band_eV": 0.02}], "capture_of_a_carrier": {"charge_before": 1, "captures": "electron", "zero_phonon_line_eV": 2.92, "relaxation_energy_eV": 0.43, "mean_phonon_energy_meV": 40, "huang_rhys_factor": 10.8, "classical_barrier_to_nonradiative_capture_eV": 3.58, "emission_peak_if_radiative_eV": 2.49, "emission_width_at_300_K_eV": 0.38}}}}, "formation_energy_from_the_elements_in_mid_gap": {"about": "The guest comes from its element at 0 K, and any atom that it replaces returns to its own, so no compound limits their chemical potentials. The Fermi level is in the middle of HSE06's gap, and each method has its own lowest charge there. The elements have r²SCAN's structures and magnetic orders in each method, but for weak moments and moves worth under 0.05 eV, and any change that r²SCAN found in a larger supercell is added in each. Unless it's noted otherwise, the r²SCAN and rev-vdW-DF2 values are VASP's, shifted by our DFT code's difference from it on single points in r²SCAN. The HSE06 value comes from the same code and supercells as its levels, with no dispersion forces. The rev-vdW-DF2 value comes from single points in VASP on r²SCAN's structures and spins, at each charge within 0.5 eV of the lowest in r²SCAN. HSE06's and rev-vdW-DF2's formation energies haven't been checked against measurements. HSE06's value rests on elemental Ir, and a hybrid is poorly suited to a metal with partly filled d bands.", "r²SCAN": {"program": "VASP, shifted towards our DFT code", "charge": 0, "energy_eV": 3.64}, "HSE06": {"program": "our DFT code", "charge": 0, "energy_eV": 3.43, "by_charge_with_fermi_level_at_valence_band_top_eV": {"+2": 2.17, "+1": 2.49, "0": 3.43, "−1": 6.01}}, "rev-vdW-DF2": {"program": "VASP, shifted towards our DFT code", "charge": 0, "energy_eV": 3.87}, "agreement": {"on_the_sign": "they agree", "spread_eV": 0.44, "spread_as_percent_of_the_mean_size": 12}}, "explaining_quantities": {"about": "These are for the first supercell, and the charges that came out stable, except those whose energy is only an estimate. Each functional relaxes from the last one's structure, and stops once it's predicted to gain under 8 meV more (16 in r²SCAN, after its first step), so distances may be a few hundredths of an Å off its own minimum, or still the last one's. One k-point can split bonds that should be equal, by as much as 6% for a soft centre in a narrow gap, and so a splitting of that size doesn't show a real distortion. A guest's move off its site may be false too. Orbitals are Kohn–Sham ones at the supercell's one k-point, which misses the band edges, and count from that functional's own valence-band top with no correction for the cell's charge, so they aren't transition levels. The nearest atoms needn't all be bonded.", "host_band_edges_on_r²SCAN's_structure_with_the_mean_potentials_aligned": {"r²SCAN": {"valence_band_top_eV": 0.0, "conduction_band_bottom_eV": 2.7}, "HSE06": {"valence_band_top_eV": -0.45, "conduction_band_bottom_eV": 2.92}}, "host_static_permittivity_in_r²SCAN_principal_values": [8.5, 8.5, 8.5], "r²SCAN": {"moments_and_shares": "within VASP's atomic spheres", "nearest_atoms_of_the_replaced_atom_Å": {"S": [2.33, 2.33, 2.34, 2.34]}, "by_charge": {"+2": {"nearest_atoms_Å": {"S": [2.28, 2.28, 2.29, 2.3]}, "guest_off_its_site_Å": 0.05, "largest_move_of_a_host_atom_Å": 0.14, "the_cell's_moment_μB": 1, "moment_on_the_guest_μB": 0.53, "highest_filled_orbital": {"eV": 0.06, "percent_on_the_guest": 47}, "lowest_empty_orbital": {"eV": 0.7, "percent_on_the_guest": 52}}, "+1": {"is_settled": false, "nearest_atoms_Å": {"S": [2.3, 2.3, 2.36, 2.37]}, "guest_off_its_site_Å": 0.03, "largest_move_of_a_host_atom_Å": 0.08, "the_cell's_moment_μB": 2, "moment_on_the_guest_μB": 1.14, "highest_filled_orbital": {"eV": 0.45, "percent_on_the_guest": 49}, "lowest_empty_orbital": {"eV": 0.92, "percent_on_the_guest": 52}}, "0": {"nearest_atoms_Å": {"S": [2.38, 2.38, 2.38, 2.38]}, "guest_off_its_site_Å": 0.02, "largest_move_of_a_host_atom_Å": 0.05, "the_cell's_moment_μB": 3, "moment_on_the_guest_μB": 1.77, "highest_filled_orbital": {"eV": 0.83, "percent_on_the_guest": 49}, "lowest_empty_orbital": {"eV": 1.99, "percent_on_the_guest": 74}}, "-1": {"nearest_atoms_Å": {"S": [2.33, 2.33, 2.44, 2.44]}, "guest_off_its_site_Å": 0.35, "largest_move_of_a_host_atom_Å": 0.21, "the_cell's_moment_μB": 2, "moment_on_the_guest_μB": 1.23, "highest_filled_orbital": {"eV": 1.66, "percent_on_the_guest": 74}, "lowest_empty_orbital": {"eV": 2.77, "percent_on_the_guest": 68}}, "-2": {"nearest_atoms_Å": {"S": [2.32, 2.34, 2.43, 2.61], "Zn": [2.46]}, "guest_off_its_site_Å": 0.53, "largest_move_of_a_host_atom_Å": 1.03, "the_cell's_moment_μB": 1, "moment_on_the_guest_μB": 0.65, "highest_filled_orbital": {"eV": 1.72, "percent_on_the_guest": 68}, "lowest_empty_orbital": {"eV": 2.91, "percent_on_the_guest": 70}}}}, "HSE06": {"moments_and_shares": "Hirshfeld's and Voronoi's, in our DFT code", "nearest_atoms_of_the_replaced_atom_Å": {"S": [2.33, 2.33, 2.34, 2.34]}, "by_charge": {"+2": {"nearest_atoms_Å": {"S": [2.26, 2.26, 2.27, 2.28]}, "guest_off_its_site_Å": 0.07, "largest_move_of_a_host_atom_Å": 0.15, "the_cell's_moment_μB": 1, "moment_on_the_guest_μB": 0.55, "highest_filled_orbital": {"eV": -0.04, "percent_on_the_guest": 31}, "lowest_empty_orbital": {"eV": 1.39, "percent_on_the_guest": 40}}, "+1": {"nearest_atoms_Å": {"S": [2.27, 2.27, 2.33, 2.34]}, "guest_off_its_site_Å": 0.01, "largest_move_of_a_host_atom_Å": 0.11, "the_cell's_moment_μB": 2, "moment_on_the_guest_μB": 1.18, "highest_filled_orbital": {"eV": 0.4, "percent_on_the_guest": 34}, "lowest_empty_orbital": {"eV": 1.67, "percent_on_the_guest": 42}}, "0": {"nearest_atoms_Å": {"S": [2.36, 2.36, 2.36, 2.36]}, "guest_off_its_site_Å": 0.02, "largest_move_of_a_host_atom_Å": 0.03, "the_cell's_moment_μB": 3, "moment_on_the_guest_μB": 1.9, "highest_filled_orbital": {"eV": 0.81, "percent_on_the_guest": 36}, "lowest_empty_orbital": {"eV": 2.87, "percent_on_the_guest": 54}}, "-1": {"nearest_atoms_Å": {"S": [2.31, 2.31, 2.42, 2.42]}, "guest_off_its_site_Å": 0.37, "largest_move_of_a_host_atom_Å": 0.2, "the_cell's_moment_μB": 2, "moment_on_the_guest_μB": 1.33, "highest_filled_orbital": {"eV": 1.65, "percent_on_the_guest": 55}, "lowest_empty_orbital": {"eV": 3.67, "percent_on_the_guest": 46}}}}, "DD-RSH-CAM": {"moments_and_shares": "Hirshfeld's and Voronoi's, in our DFT code", "nearest_atoms_of_the_replaced_atom_Å": {"S": [2.33, 2.33, 2.34, 2.34]}, "by_charge": {"+2": {"nearest_atoms_Å": {"S": [2.23, 2.23, 2.25, 2.26]}, "guest_off_its_site_Å": 0.08, "largest_move_of_a_host_atom_Å": 0.16, "the_cell's_moment_μB": 1, "moment_on_the_guest_μB": 0.56, "highest_filled_orbital": {"eV": -0.05, "percent_on_the_guest": 27}, "lowest_empty_orbital": {"eV": 2.07, "percent_on_the_guest": 39}}, "+1": {"nearest_atoms_Å": {"S": [2.27, 2.27, 2.33, 2.34]}, "guest_off_its_site_Å": 0.01, "largest_move_of_a_host_atom_Å": 0.12, "the_cell's_moment_μB": 2, "moment_on_the_guest_μB": 1.26, "highest_filled_orbital": {"eV": 0.33, "percent_on_the_guest": 30}, "lowest_empty_orbital": {"eV": 2.27, "percent_on_the_guest": 42}}, "0": {"nearest_atoms_Å": {"S": [2.36, 2.36, 2.36, 2.36]}, "guest_off_its_site_Å": 0.01, "largest_move_of_a_host_atom_Å": 0.03, "the_cell's_moment_μB": 3, "moment_on_the_guest_μB": 2.0, "highest_filled_orbital": {"eV": 0.72, "percent_on_the_guest": 31}, "lowest_empty_orbital": {"eV": 3.75, "percent_on_the_guest": 54}}, "-1": {"nearest_atoms_Å": {"S": [2.31, 2.31, 2.43, 2.43]}, "guest_off_its_site_Å": 0.39, "largest_move_of_a_host_atom_Å": 0.21, "the_cell's_moment_μB": 2, "moment_on_the_guest_μB": 1.41, "highest_filled_orbital": {"eV": 1.72, "percent_on_the_guest": 55}, "lowest_empty_orbital": {"eV": 4.56, "percent_on_the_guest": 42}}, "-2": {"nearest_atoms_Å": {"S": [2.29, 2.31, 2.42, 2.61], "Zn": [2.47]}, "guest_off_its_site_Å": 0.57, "largest_move_of_a_host_atom_Å": 0.98, "the_cell's_moment_μB": 1, "moment_on_the_guest_μB": 0.74, "highest_filled_orbital": {"eV": 2.06, "percent_on_the_guest": 37}, "lowest_empty_orbital": {"eV": 4.81, "percent_on_the_guest": 40}}}}}, "structure": {"host": {"relaxed_in": "r²SCAN", "relaxed_by": "our DFT code", "cell": {"a": 5.39}, "sites": [["Zn", "4a", 0, 0, 0], ["S", "4c", 0.25, 0.25, 0.25]], "starting_structure": "a measured one from the Crystallography Open Database"}, "defect_in_r²SCAN": {"supercell_vectors_Å": [[-8.085, 0.0, 8.085], [0.0, 8.085, 8.085], [-8.085, 8.085, 0.0]], "the_16_nearest_atoms_from_the_guest_by_charge_Å": {"+2": [["S", -1.3, -1.34, 1.3], ["S", 1.31, -1.34, -1.31], ["S", 1.38, 1.21, 1.37], ["S", -1.38, 1.22, -1.39], ["Zn", -0.05, 2.67, 2.75], ["Zn", 2.75, 2.67, -0.05], ["Zn", -2.76, 2.67, 0.04], ["Zn", 0.04, 2.67, -2.76], ["Zn", -2.74, 0.03, 2.73], ["Zn", 2.74, 0.03, -2.75], ["Zn", 2.74, -2.76, 0.06], ["Zn", -2.73, -2.76, -0.07], ["Zn", 0.06, -2.76, 2.73], ["Zn", -0.06, -2.76, -2.75], ["Zn", 2.77, -0.14, 2.77], ["Zn", -2.78, -0.13, -2.78]], "+1, not settled": [["S", -1.3, -1.37, 1.31], ["S", 1.29, -1.37, -1.32], ["S", 1.34, 1.4, 1.36], ["S", -1.34, 1.39, -1.36], ["Zn", 2.69, 0.04, -2.7], ["Zn", -2.7, 0.04, 2.69], ["Zn", 2.7, 0.02, 2.71], ["Zn", 2.71, -2.71, 0.05], ["Zn", -2.72, -2.7, -0.06], ["Zn", -2.71, 0.02, -2.71], ["Zn", 0.06, -2.71, 2.72], ["Zn", -0.07, -2.71, -2.73], ["Zn", 2.71, 2.77, -0.03], ["Zn", -2.72, 2.77, 0.02], ["Zn", -0.04, 2.78, 2.72], ["Zn", 0.02, 2.77, -2.72]], "0": [["S", 1.37, 1.38, 1.37], ["S", -1.37, 1.38, -1.37], ["S", 1.38, -1.37, -1.38], ["S", -1.38, -1.37, 1.38], ["Zn", 2.7, -2.69, 0.01], ["Zn", -0.01, -2.69, -2.71], ["Zn", 0.01, -2.69, 2.71], ["Zn", -2.71, -2.69, -0.01], ["Zn", 2.7, 0.01, 2.7], ["Zn", -2.7, 0.01, -2.7], ["Zn", 2.7, 0.02, -2.71], ["Zn", -2.71, 0.02, 2.7], ["Zn", 2.7, 2.72, 0.0], ["Zn", 0.0, 2.72, 2.7], ["Zn", 0.0, 2.72, -2.7], ["Zn", -2.7, 2.72, 0.0]], "-1": [["S", -1.49, 1.0, -1.49], ["S", 1.49, 0.99, 1.5], ["S", -1.28, -1.62, 1.3], ["S", 1.3, -1.62, -1.29], ["Zn", -2.7, 2.32, -0.04], ["Zn", -0.03, 2.32, -2.7], ["Zn", 2.71, 2.31, 0.05], ["Zn", 0.05, 2.32, 2.72], ["Zn", -2.66, -0.37, 2.67], ["Zn", 2.67, -0.37, -2.66], ["Zn", -2.75, -0.39, -2.75], ["Zn", 2.76, -0.4, 2.76], ["Zn", -2.64, -2.99, 0.04], ["Zn", 0.04, -2.99, -2.64], ["Zn", 2.66, -2.99, -0.02], ["Zn", -0.02, -2.99, 2.66]], "-2": [["S", -1.58, 0.87, -1.46], ["S", 1.34, 0.88, 1.71], ["S", 1.11, -1.73, -1.3], ["Zn", 1.79, 1.61, -0.49], ["S", -1.49, -1.72, 1.28], ["Zn", -0.18, 2.18, 2.77], ["Zn", -0.3, 2.25, -2.78], ["Zn", -2.86, 2.17, -0.06], ["Zn", 2.46, -0.54, -2.74], ["Zn", 2.57, -0.57, 2.85], ["Zn", -2.87, -0.53, 2.66], ["Zn", 2.44, -3.12, -0.04], ["Zn", -2.9, -0.49, -2.69], ["S", 1.07, 3.6, -1.42], ["S", -1.53, 3.5, 1.35], ["Zn", -0.18, -3.1, -2.61]]}}}, "notes": {"on all the methods": ["Charges from +3 to −3 were calculated, in a supercell of 54 atoms whose images lie 11.4 Å apart. There, at one mean-value k-point, away from Γ, VASP relaxed 79 defect structures with PBEsol, and then, with r²SCAN, the best at each charge that the defect held. A relaxation stops, often at its first step in the second functional, once it is predicted to gain under 4 meV more in the first or 8 meV in the second (16 after its first step), and that gain is counted. One that runs out of steps may have up to 50 meV left. The size correction (after Kumagai and Oba) uses a static permittivity of 8.5. Of the structures in PBEsol, 44 began from random distortions, at charges of +3, +2, +1, 0, −1, −2 and −3. Where PBEsol left other forms near the best there, the lowest few were relaxed in r²SCAN too. Last, four in PBEsol began from the best structure of a nearby charge. That stage, with its finds carried to nearby charges, lowered the first supercell's own state by 0.09 eV at −2. Since the first supercell's size can decide between close structures, two more of them, at a charge of −2, were relaxed in r²SCAN in a larger one too. No clearly lower state came of that.", "Only the nearest neighbours are listed, so longer bonds may be left out.", "Every value leaves out spin–orbit coupling, which in r²SCAN narrows the host's gap by 0.02 eV (1%). It is strong in the 5d shell of Ir, so any level or spin that involves that shell is less sure.", "The host was relaxed with its symmetry kept. On a coarser k-mesh that both codes took, VASP's gap with the supercell's PAW files differs from our DFT code's in HSE06 by −0.023 eV (−0.7%), and in DD-RSH-CAM by −0.018 eV (−0.4%).", "DD-RSH-CAM's share of exact exchange comes from the electronic permittivity in r²SCAN, and wasn't made self-consistent. Fitted to the screening in the random-phase approximation on r²SCAN's bands, its inverse range is 1.30 Å⁻¹.", "The search can still miss a lower structure. In 91 settled defects of a random sample, twelve further random starting structures at each charge that they held lowered the least energy at some Fermi level by over 0.1 eV in 11, in r²SCAN's first supercell. The median of those falls was 0.4 eV (17% of the gap), and the largest 1.9 eV. Counting unstable charges too, 27 of 424 states fell by over 0.1 eV. This record's values include no such further random structures.", "At a charge of −2, the stage with random starts replaced the search's earlier state, for a gain of under 0.5 eV. That earlier state may not have gone on to any larger supercell or hybrid, where it could be the lower. ", "To scale any error here, 0.1 eV is 3% of this crystal's gap in HSE06. The tests and other runs of ours that the methods' notes cite mostly used earlier builds of the programs."], "on r²SCAN": ["Aligned by the mean electrostatic potential, HSE06's valence-band top lies 0.45 eV below r²SCAN's, and its conduction-band bottom 0.22 eV above r²SCAN's, whose gap is 2.70 eV with the supercell's settings. Unless it is said below, a deep level stays put while those edges move, so its depth changes by that edge's shift.", "With r²SCAN, VASP also relaxed the states that are stable or nearly so in a larger supercell, of 128 atoms whose images lie 15.2 Å apart, and corrected them likewise. That changed their energies by +0.01 eV at +3, +0.11 eV at +2, +0.09 eV at +1, +0.01 eV at 0, +0.08 eV at −1, +0.14 eV at −2 and +0.32 eV at −3. The results include those changes, while the structures and the relaxation that follows a capture are the first cell's. Any other charge takes the change of the nearest one that was repeated. Counting from the valence-band top, the first cell alone gave (+2/+1) at 0.50 eV; (+1/0) at 1.16 eV; (0/−1) at 2.48 eV; (−1/−2) at 3.25 eV.", "At a charge of +1, with two unpaired electrons and 72% of the atoms' spin on one Ir, it has 4 S at 2.30 to 2.37 Å, where Zn had 4 S at 2.33 Å. At a charge of 0, with three unpaired electrons and 75% of the atoms' spin on one Ir, it has 4 S at 2.38 Å, where Zn had 4 S at 2.33 Å. At a charge of +2, with one unpaired electron and 68% of the atoms' spin on one Ir, it has 4 S at 2.29 Å, where Zn had 4 S at 2.33 Å. At a charge of −1, with two unpaired electrons and 78% of the atoms' spin on one Ir, it has 4 S at 2.33 to 2.44 Å, where Zn had 4 S at 2.33 Å, and lies 0.3 Å off the site. At a charge of −2, with one unpaired electron and 78% of the atoms' spin on one Ir, it has 4 S at 2.32 to 2.61 Å and 1 Zn at 2.46 Å, where Zn had 4 S at 2.33 Å, and lies 0.5 Å off the site, and one Zn atom has moved 1.0 Å towards the defect's site.", "At a charge of −3 it or the atoms near it can rearrange, but the best such structure that was found misses being stable by 0.35 eV where it comes nearest: it has 4 S at 2.34 to 2.64 Å and 3 Zn at 2.47 to 2.64 Å, where Zn had 4 S at 2.33 Å, and lies 0.6 Å off the site, and 2 Zn atoms have moved 0.9 to 1.1 Å towards the defect's site.", "At a charge of +1 the defect can capture an electron from the conduction-band bottom, which frees 2.30 eV. Of that relaxation, 0.12 eV is the correction for the cell's size, mostly for the ions' polarisation beyond it. The motion and its forces are only those within the cell. By the forces that set off that motion, the phonons' mean energy is 32 meV, and so the Huang–Rhys factor is 9.2. That makes the band 0.23 eV wide at half its height in the cold, and 0.31 eV at 300 K. The two states' parabolas cross 3.4 eV up, which is the classical barrier to capture without light. Any error in HSE06's gap passes into these energies. Stiff modes rule the phonons' mean energy, so the Huang–Rhys factor is a lower bound. This isn't the light of a transition within Ir's own d or f shells, which wasn't calculated. In our tests of an earlier version of this method in GaN, emission peaks were 0.15 to 0.9 eV too low, or 4 to 26% of its gap.", "Where Ir has a partly filled d or f shell, its levels are less sure, since r²SCAN misplaces such a shell. The spin isn't settled, since in the first supercell, with no unpaired electrons the charge of +1 lies only about 0.10 eV higher than with two. That near the conduction-band bottom, and at so high a charge, (−1/−2) may not lie in the gap at all, given the error of the correction for the cell's size.", "The size correction reaches 2.0 eV in the first supercell, so the energy at a charge of +3 is less sure. The level (−1/−2) lies inside r²SCAN's own conduction band, and would leave the gap if it moved with that edge to HSE06's. HSE06 often makes so wide a gap too narrow, by a few tenths of an eV or, in the widest, by over 2 eV, so levels may lie further from one edge or both than is given, and one just inside the true gap may be missed. The edges' error also passes into the formation energies of charged states, and of those with a shallow or localised carrier.", "The chemical potentials rest on energies at 0 K in r²SCAN, by our DFT code, of the elements, the host and any competing phases, each relaxed within its symmetry and searched for lower magnetic states in small cells. Those phases were picked from lists of known and predicted crystals by earlier calculations and learned potentials' estimates, so one may have been missed. Unmeasured cells that seem to be only the host with a little of the guest weren't counted."], "on HSE06": ["Our DFT code then relaxed the perfect cell and eight of the defect's structures in HSE06, on the same lattice. The perfect cell's atoms hardly moved. The valence-band top is the perfect cell's highest level, moved by HSE06's step from its k-point to the true top, and the gap of 3.4 eV is HSE06's by our DFT code.", "At each structure's end our DFT code searched for a lower electronic state, with the net spin free. The atoms were held in that search, so it can miss a state that is lower only once they have moved. For the states that count it found none more than 0.03 eV lower.", "With r²SCAN, VASP also relaxed the states that are stable or nearly so in a larger supercell, of 128 atoms whose images lie 15.2 Å apart, and corrected them likewise. That changed their energies by +0.01 eV at +3, +0.11 eV at +2, +0.09 eV at +1, +0.01 eV at 0, +0.08 eV at −1, +0.14 eV at −2 and +0.32 eV at −3. HSE06 wasn't run in that cell, and its energies at those charges are given the same changes. Any other charge takes the change of the nearest one that was repeated.", "As the Fermi level rises through the gap, the defect's charge goes from +2 to +1, then 0, then −1. (+2/+1) lies 0.32 eV above the valence-band top and 3.05 eV below the conduction-band bottom. (+1/0) lies 0.94 eV above the valence-band top and 2.44 eV below the conduction-band bottom. (0/−1) lies 2.57 eV above the valence-band top and 0.80 eV below the conduction-band bottom.", "Counting from the valence-band top, the study from r²SCAN's energies, in the same gap, has (+2/+1) at 0.49 eV; (+1/0) at 1.07 eV; (0/−1) at 2.55 eV; (−1/−2) at 3.30 eV.", "At a charge of +1, with two unpaired electrons and 59% of the atoms' spin on one Ir, it has 4 S at 2.27 to 2.34 Å, where Zn had 4 S at 2.33 Å. At a charge of +2, with one unpaired electron and 54% of the atoms' spin on one Ir, it has 4 S at 2.27 Å, where Zn had 4 S at 2.33 Å. At a charge of 0, with three unpaired electrons and 63% of the atoms' spin on one Ir, it has 4 S at 2.36 Å, where Zn had 4 S at 2.33 Å. At a charge of −1, with two unpaired electrons and 66% of the atoms' spin on one Ir, it has 4 S at 2.31 to 2.42 Å, where Zn had 4 S at 2.33 Å, and lies 0.4 Å off the site.", "At a charge of −3 it can rearrange, but the best such structure that was found misses being stable by 0.55 eV where it comes nearest: it has 4 S at 2.32 to 2.62 Å and 3 Zn at 2.49 to 2.64 Å, where Zn had 4 S at 2.33 Å, and lies 0.6 Å off the site, and 2 Zn atoms have moved 0.9 to 1.1 Å towards the defect's site.", "The defect's own relaxation in HSE06 gained 0.05 eV at +3, 0.04 eV at +2, 0.03 eV at +1, 0.02 eV at 0, 0.02 eV at −1, 0.02 eV at −2 and 0.02 eV at −3.", "At a charge of +1 the defect can capture an electron from the conduction-band bottom, which frees 2.44 eV. The atoms then move, by 1.9 amu^½ Å in mass-weighted distance, and give 0.38 eV to phonons, so the emission peaks at 2.06 eV. Of that relaxation, 0.12 eV is the correction for the cell's size, mostly for the ions' polarisation beyond it. The motion and its forces are only those within the cell. By the forces that set off that motion, the phonons' mean energy is 38 meV, and so the Huang–Rhys factor is 9.9. That makes the band 0.28 eV wide at half its height in the cold, and 0.36 eV at 300 K. The two states' parabolas cross 2.8 eV up, which is the classical barrier to capture without light. Any error in HSE06's gap passes into these energies. Stiff modes rule the phonons' mean energy, so the Huang–Rhys factor is a lower bound. This isn't the light of a transition within Ir's own d or f shells, which wasn't calculated. This hybrid's light, as it's calculated here, wasn't checked against measurement.", "Where Ir has a partly filled d or f shell, its levels are less sure, since its starting structures and spins come from semilocal functionals, and a hybrid too can misplace such a shell.", "HSE06 often makes so wide a gap too narrow, by a few tenths of an eV or, in the widest, by over 2 eV, so levels may lie further from one edge or both than is given, and one just inside the true gap may be missed."], "on DD-RSH-CAM": ["Our DFT code then relaxed the perfect cell and eight of the defect's structures in DD-RSH-CAM, on the same lattice. The perfect cell's atoms hardly moved. The valence-band top is the perfect cell's highest level, moved by DD-RSH-CAM's step from its k-point to the true top, and the gap of 4.1 eV is DD-RSH-CAM's by our DFT code. DD-RSH-CAM's share of exact exchange falls from 100% at short range to 18% at long range, which is the inverse of the crystal's electronic permittivity, and is half way between at 0.4 Å.", "At each structure's end our DFT code searched for a lower electronic state, with the net spin free. The atoms were held in that search, so it can miss a state that is lower only once they have moved. For the states that count it found none more than 0.03 eV lower.", "With r²SCAN, VASP also relaxed the states that are stable or nearly so in a larger supercell, of 128 atoms whose images lie 15.2 Å apart, and corrected them likewise. That changed their energies by +0.01 eV at +3, +0.11 eV at +2, +0.09 eV at +1, +0.01 eV at 0, +0.08 eV at −1, +0.14 eV at −2 and +0.32 eV at −3. DD-RSH-CAM wasn't run in that cell, and its energies at those charges are given the same changes. Any other charge takes the change of the nearest one that was repeated.", "As the Fermi level rises through the gap, the defect's charge goes from +2 to +1, then 0, then −1, then −2. (+2/+1) lies 0.58 eV above the valence-band top and 3.51 eV below the conduction-band bottom. (+1/0) lies 1.18 eV above the valence-band top and 2.92 eV below the conduction-band bottom. (0/−1) lies 3.09 eV above the valence-band top and 1.01 eV below the conduction-band bottom. (−1/−2) lies 4.07 eV above the valence-band top and 0.02 eV below the conduction-band bottom.", "Counting from the valence-band top, the study from r²SCAN's energies, in HSE06's gap of 3.4 eV, has (+2/+1) at 0.49 eV; (+1/0) at 1.07 eV; (0/−1) at 2.55 eV; (−1/−2) at 3.30 eV. That puts (+2/+1) 2.89 eV, (+1/0) 2.30 eV, (0/−1) 0.82 eV and (−1/−2) 0.07 eV below HSE06's conduction-band bottom.", "At a charge of +1, with two unpaired electrons and 62% of the atoms' spin on one Ir, it has 4 S at 2.27 to 2.34 Å, where Zn had 4 S at 2.33 Å. At a charge of +2, with one unpaired electron and 56% of the atoms' spin on one Ir, it has 4 S at 2.23 to 2.26 Å, where Zn had 4 S at 2.33 Å. At a charge of 0, with three unpaired electrons and 67% of the atoms' spin on one Ir, it has 4 S at 2.36 Å, where Zn had 4 S at 2.33 Å. At a charge of −1, with two unpaired electrons and 70% of the atoms' spin on one Ir, it has 4 S at 2.31 to 2.43 Å, where Zn had 4 S at 2.33 Å, and lies 0.4 Å off the site. At a charge of −2, with one unpaired electron and 70% of the atoms' spin on one Ir, it has 4 S at 2.29 to 2.61 Å and 1 Zn at 2.47 Å, where Zn had 4 S at 2.33 Å, and lies 0.6 Å off the site, and one Zn atom has moved 1.0 Å towards the defect's site.", "At a charge of −3 it can rearrange, but the best such structure that was found misses being stable by 0.45 eV where it comes nearest: it has 4 S at 2.31 to 2.63 Å and 3 Zn at 2.49 to 2.64 Å, where Zn had 4 S at 2.33 Å, and lies 0.7 Å off the site, and 2 Zn atoms have moved 0.9 to 1.0 Å towards the defect's site.", "The defect's own relaxation in DD-RSH-CAM gained 0.09 eV at +3, 0.07 eV at +2, 0.04 eV at +1, 0.01 eV at 0, 0.02 eV at −1, 0.04 eV at −2 and 0.06 eV at −3.", "At a charge of +1 the defect can capture an electron from the conduction-band bottom, which frees 2.92 eV. The atoms then move, by 2.1 amu^½ Å in mass-weighted distance, and give 0.43 eV to phonons, so the emission peaks at 2.49 eV. Of that relaxation, 0.12 eV is the correction for the cell's size, mostly for the ions' polarisation beyond it. The motion and its forces are only those within the cell. By the forces that set off that motion, the phonons' mean energy is 40 meV, and so the Huang–Rhys factor is 11. That makes the band 0.31 eV wide at half its height in the cold, and 0.38 eV at 300 K. The two states' parabolas cross 3.6 eV up, which is the classical barrier to capture without light. Any error in DD-RSH-CAM's gap passes into these energies. Stiff modes rule the phonons' mean energy, so the Huang–Rhys factor is a lower bound. This isn't the light of a transition within Ir's own d or f shells, which wasn't calculated. This hybrid's light, as it's calculated here, wasn't checked against measurement.", "Where Ir has a partly filled d or f shell, its levels are less sure, since its starting structures and spins come from semilocal functionals, and a hybrid too can misplace such a shell. That near the conduction-band bottom, and at so high a charge, (−1/−2) may not lie in the gap at all, given the error of the correction for the cell's size."]}, "run_times": ["HSE06 single point, with a search for lower states, in our DFT code, 2 runs (54 atoms): 101 to 312 s each on 8 vCPUs (AMD EPYC, Intel Xeon).", "HSE06 relaxation, with a search for lower states, in our DFT code, 9 runs (54 atoms): 49 to 909 s each on 8 vCPUs (AMD EPYC, Intel Xeon).", "HSE06 band edges of the host in our DFT code (2 atoms): 5 s on 16 vCPUs (AMD EPYC).", "DD-RSH-CAM single point, with a search for lower states, in our DFT code, 2 runs (54 atoms): 145 to 819 s each on 8 vCPUs (AMD EPYC, Intel Xeon).", "DD-RSH-CAM relaxation, with a search for lower states, in our DFT code, 9 runs (54 atoms): 76 to 1,789 s each on 8 vCPUs (AMD EPYC, Intel Xeon).", "DD-RSH-CAM band edges of the host in our DFT code (2 atoms): 6 s on 16 vCPUs (AMD EPYC).", "HSE06 single point of a reference in our DFT code, 2 runs (1 to 2 atoms): 16 to 24 s each on 8 vCPUs (AMD EPYC).", "r²SCAN single point, with a search for lower states, in our DFT code, 6 runs (54 atoms): 65 to 158 s each on 8 vCPUs (AMD EPYC, Intel Xeon).", "r²SCAN single point of a reference in our DFT code, 2 runs (1 to 2 atoms): 5 to 10 s each on 8 vCPUs (AMD EPYC)."]}